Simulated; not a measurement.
{"material": "amorphous Ti₇₃Al₂₇ oxide", "family": "amorphous high-κ oxides", "design": {"base": "Ti", "second": "Al", "second_percent": 27, "third": null, "third_percent": 0, "fourth": null, "fourth_percent": 0, "nitrogen": 0}, "nominal_atomic_percent": {"Al": 9.42, "O": 65.1, "Ti": 25.48}, "method": "One cell of this glass, which learned potentials quenched from the melt and DFT then relaxed. One cell's values scatter about the glass's. Springs kept the hot anions from pairing. So fast a quench leaves more disorder than a real glass has, and the composition may really crystallise or unmix. VASP then calculated the cells in r²SCAN+rVV10 at one k-point, without spin. A learned potential proposes how the ions follow a strain or a field, and directions in which it slides are pinned. That can leave one cell's modulus a fifth too high. The moduli are Voigt's averages, an upper bound. Neighbours are counted within 1.32 times the cation's usual distance to its three nearest anions, and their means are over the cations. The mean bond length averages each kind of bond's median. The formation energy is from the elements' crystals and molecules, with no correction. The electrons' responses are plain r²SCAN's. The spectrum is of independent electrons on a finer mesh, with the empty bands raised by HSE06's shift. Tauc's line is fitted where α is 30,000 to 200,000 per cm, and no gap is given where it ends well below the cells' lowest transitions. The index is at 633 nm, from ε∞ in a finite field, with that spectrum's dispersion.", "check_against_measurements": {"summary": "Against measurements on dense films and bulk glasses of oxides and oxynitrides, this method's mean error, and its root-mean-square error in a change, were: density 1% low and 5% (45 cases); Young's modulus 18% low and 21% (29 cases); index 1% high and 3% (34 cases); dielectric constant κ 3% low and 37% (76 cases); Tauc gap 13% low and 23% (31 cases, and 1 with no value). Over amorphous materials of all sorts, they were 1% high and 2% for 50 bond lengths, and 1% high and 13% for 53 coordination numbers. No formation energy or thermal conductivity was compared.", "properties": {"density": {"bar": "met", "least_change_taken_as_resolved": "12%"}, "Young's modulus": {"bar": "missed, with an error in a change of 21% (23% among films), against a bar of 11% and 64% for predicting no change", "least_change_taken_as_resolved": "26%"}, "refractive index": {"bar": "missed, with an error in a change of 4.1% among films, against a bar of 3.5% and 19% for predicting no change", "least_change_taken_as_resolved": "7%"}, "dielectric constant κ": {"bar": "missed, with an error in a change of 37% (45% among films), against a bar of 15% and 90% for predicting no change", "least_change_taken_as_resolved": "57%"}, "Tauc gap": {"bar": "missed, with an error in a change of 23%, against a bar of 9% and 39% for predicting no change", "least_change_taken_as_resolved": "26%"}, "mean bond length": {"bar": "missed, with an error in a change of 2.7% among films, against a bar of 2% and 22% for predicting no change", "least_change_taken_as_resolved": "4%"}, "mean coordination number": {"bar": "missed, with an error in a change of 13% (15% among films), against a bar of 10% and 69% for predicting no change", "least_change_taken_as_resolved": "17%"}}}, "atoms_in_the_cell": {"Al": 10, "O": 67, "Ti": 26}, "density_g_per_cm3": 3.775, "youngs_modulus_gpa": 135.534, "mean_coordination": 5.472, "mean_bond_length_angstrom": 1.923, "formation_energy_ev_per_atom": -3.274, "static_dielectric_constant": 23.548, "refractive_index": 2.249, "tauc_gap_ev": 3.93, "bulk_modulus_gpa": 110.769, "shear_modulus_gpa": 52.286, "electronic_dielectric_constant": 4.787, "hse06_gap_between_levels_at_gamma_ev": 3.855, "failures": [], "structure_from_the_learned_potential": {"cubic_cell_side_angstrom": 10.435, "positions_angstrom": {"Al": [[5.43, 5.68, 2.752], [0.412, 0.852, 7.928], [8.87, 6.834, 6.847], [1.538, 10.278, 3.67], [9.898, 8.899, 8.344], [2.11, 9.16, 6.36], [2.377, 6.013, 7.288], [4.002, 3.977, 0.62], [0.08, 6.68, 9.86], [8.714, 1.716, 9.393]], "O": [[7.112, 7.117, 6.501], [4.186, 7.024, 2.955], [8.804, 3.299, 5.393], [3.396, 3.109, 2.105], [9.648, 7.117, 8.371], [9.406, 1.649, 3.366], [9.198, 5.542, 0.086], [3.718, 0.501, 9.474], [7.898, 2.379, 7.929], [5.93, 4.795, 6.833], [4.131, 6.393, 8.189], [1.817, 1.585, 3.246], [7.015, 6.974, 0.678], [2.567, 5.167, 3.194], [0.119, 1.357, 6.235], [9.47, 1.246, 0.702], [2.516, 0.33, 5.466], [0.888, 6.09, 1.013], [10.418, 8.506, 10.147], [8.94, 8.752, 6.757], [1.55, 0.517, 0.427], [0.951, 9.583, 7.679], [2.057, 1.539, 7.837], [4.494, 0.91, 1.371], [9.85, 6.605, 5.338], [8.263, 4.26, 2.031], [9.343, 0.132, 8.764], [3.073, 9.964, 2.717], [3.52, 9.022, 7.583], [0.997, 4.934, 6.944], [3.487, 5.763, 0.464], [0.052, 4.79, 3.623], [6.252, 2.689, 5.709], [1.537, 7.377, 3.429], [6.836, 1.698, 2.142], [9.347, 7.064, 2.534], [8.584, 8.825, 4.108], [6.85, 5.355, 9.052], [0.755, 9.286, 4.937], [6.275, 8.489, 4.309], [3.478, 3.314, 7.099], [8.206, 9.212, 1.121], [1.744, 6.629, 8.952], [0.5, 3.434, 1.559], [8.794, 5.042, 6.96], [6.956, 6.384, 3.174], [5.606, 4.709, 1.27], [3.78, 2.459, 4.797], [2.539, 3.203, 10.023], [5.065, 0.41, 4.088], [5.171, 4.593, 4.048], [5.979, 9.674, 6.671], [1.232, 3.327, 5.033], [4.959, 2.906, 9.917], [1.934, 7.35, 6.198], [7.617, 0.514, 5.431], [5.839, 8.866, 1.911], [0.288, 9.592, 2.509], [3.668, 8.478, 4.931], [4.847, 1.163, 7.454], [6.511, 0.199, 9.91], [10.426, 2.345, 9.079], [4.494, 8.777, 10.104], [2.509, 8.18, 0.789], [3.461, 5.492, 5.845], [6.333, 8.129, 8.789], [7.645, 2.753, 0.032]], "Ti": [[4.747, 9.014, 3.508], [9.131, 1.54, 5.113], [9.788, 5.363, 1.997], [2.242, 2.055, 6.016], [3.71, 1.518, 3.055], [2.962, 6.802, 4.643], [4.705, 4.009, 5.592], [1.017, 2.323, 0.159], [2.363, 6.67, 1.911], [5.726, 0.956, 5.76], [3.655, 2.246, 8.581], [6.049, 1.66, 0.426], [6.555, 8.731, 0.15], [7.49, 7.98, 2.745], [3.338, 7.159, 9.727], [8.451, 2.388, 1.916], [10.226, 7.958, 4.104], [7.333, 5.194, 0.342], [4.87, 9.773, 8.32], [9.953, 9.815, 0.924], [10.265, 4.687, 5.653], [6.017, 6.436, 7.86], [1.577, 3.61, 3.19], [7.439, 8.983, 5.772], [7.526, 3.683, 6.839], [3.226, 10.076, 0.618]]}}, "structure_relaxed_by_dft": {"cubic_cell_side_angstrom": 10.439, "positions_angstrom": {"Al": [[5.446, 5.722, 2.745], [0.436, 0.847, 8.027], [8.88, 6.823, 6.831], [1.432, 10.245, 3.41], [9.95, 8.866, 8.334], [2.165, 9.21, 6.338], [2.358, 6.018, 7.269], [4.012, 3.99, 0.626], [0.084, 6.636, 9.848], [8.699, 1.746, 9.423]], "O": [[7.13, 7.144, 6.498], [4.201, 7.063, 2.964], [8.737, 3.261, 5.338], [3.382, 3.12, 2.086], [9.664, 7.073, 8.351], [9.419, 1.574, 3.381], [9.203, 5.508, 0.089], [3.753, 0.488, 9.501], [7.9, 2.368, 7.923], [5.939, 4.803, 6.802], [4.127, 6.366, 8.187], [1.787, 1.529, 3.194], [7.024, 6.937, 0.675], [2.59, 5.211, 3.207], [0.119, 1.383, 6.358], [9.422, 1.261, 0.725], [2.647, 0.446, 5.694], [0.894, 6.09, 1.01], [10.434, 8.463, 10.115], [8.994, 8.764, 6.762], [1.551, 0.547, 0.423], [0.985, 9.596, 7.679], [2.043, 1.599, 7.974], [4.486, 0.905, 1.401], [9.867, 6.625, 5.332], [8.287, 4.25, 2.065], [9.394, 0.103, 8.881], [3.063, 9.936, 2.694], [3.548, 8.985, 7.611], [1.011, 4.908, 6.867], [3.501, 5.78, 0.459], [0.1, 4.844, 3.633], [6.155, 2.667, 5.703], [1.555, 7.416, 3.409], [6.843, 1.659, 2.161], [9.365, 7.061, 2.573], [8.624, 8.852, 4.121], [6.853, 5.35, 9.048], [0.848, 9.399, 4.851], [6.296, 8.588, 4.311], [3.514, 3.279, 7.095], [8.203, 9.169, 1.101], [1.745, 6.591, 8.938], [0.542, 3.43, 1.612], [8.766, 5.026, 6.904], [6.959, 6.434, 3.198], [5.617, 4.721, 1.279], [3.519, 2.689, 4.658], [2.56, 3.254, 10.027], [4.971, 0.482, 4.161], [5.218, 4.625, 4.037], [6.033, 9.654, 6.717], [1.048, 3.211, 4.977], [4.963, 2.892, 9.952], [1.934, 7.385, 6.188], [7.644, 0.532, 5.47], [5.845, 8.867, 1.926], [0.207, 9.511, 2.385], [3.66, 8.519, 4.937], [4.902, 1.141, 7.517], [6.52, 0.174, 9.934], [10.401, 2.38, 9.14], [4.518, 8.76, 10.132], [2.497, 8.182, 0.753], [3.453, 5.509, 5.839], [6.314, 8.104, 8.786], [7.617, 2.793, 0.051]], "Ti": [[4.75, 9.045, 3.511], [9.185, 1.518, 5.144], [9.803, 5.361, 2.011], [2.172, 2.094, 6.093], [3.664, 1.528, 3.066], [2.954, 6.83, 4.639], [4.664, 4.018, 5.545], [1.058, 2.366, 0.172], [2.375, 6.676, 1.892], [5.745, 0.91, 5.823], [3.675, 2.24, 8.601], [6.044, 1.622, 0.451], [6.54, 8.654, 0.15], [7.52, 8.011, 2.753], [3.344, 7.169, 9.7], [8.456, 2.365, 1.966], [10.262, 7.977, 4.107], [7.348, 5.113, 0.323], [4.908, 9.749, 8.343], [9.89, 9.813, 0.8], [10.24, 4.662, 5.606], [6.014, 6.409, 7.837], [1.645, 3.605, 3.236], [7.485, 8.995, 5.783], [7.502, 3.656, 6.802], [3.229, 10.073, 0.608]]}}, "run_times": ["melt and quench on the learned potential PET-MAD-S 1.6 (with VASP's single points, to correct its pressure), 6 runs (98 to 103 atoms): 7,047 to 8,374 s each on 4 vCPUs (AMD EPYC).", "r²SCAN+rVV10 relaxation in VASP, 6 runs (98 to 103 atoms): 592 to 7,464 s each on 16 vCPUs (AMD EPYC, Intel Xeon).", "r²SCAN response to a field in VASP, 4 runs (98 to 103 atoms): 1,098 to 1,716 s each on 16 vCPUs (AMD EPYC).", "r²SCAN+rVV10 force constants in VASP, 4 runs (98 to 103 atoms): 522 to 2,544 s each on 16 vCPUs (AMD EPYC, Intel Xeon).", "r²SCAN+rVV10 elastic constants in VASP, 5 runs (98 to 103 atoms): 2,195 to 3,180 s each on 16 vCPUs (AMD EPYC).", "HSE06 levels in VASP, 4 runs (98 to 103 atoms): 186 to 280 s each on 16 vCPUs (AMD EPYC).", "r²SCAN optical spectrum in VASP, 4 runs (98 to 103 atoms): 515 to 836 s each on 16 vCPUs (AMD EPYC)."]}